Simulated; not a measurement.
{"formula": "GaCrSnO6", "space_group": "P4_2nm", "property": "band gap", "method": {"name": "HSE06, without phonons or spin–orbit coupling", "program": "dft", "known_error": "In our tests on 44 magnetic insulators of 3d metals, HSE06 missed the measured gap, mostly an edge of absorption, by 0.7 eV on average, and was usually too wide."}, "notes": ["The least direct gap is taken within one spin.", "HSE06 can hold up moments and open a false gap in a compound that is really a metal, as many with one d electron or a mixed valence are.", "HSE06 with spin–orbit coupling isn't set up here for magnets.", "Spin–orbit coupling, which is left out, may change this gap.", "The remaining notes are on the crystal's structure and ground state.", "r²SCAN+U can choose the wrong magnetic order, or give one to a crystal that really has none."], "caution": "The crystal's structure or ground state is in some doubt; see the notes after the results.", "values": {"band_gap_eV": 1.03, "gap_type": "indirect", "valence_top_at": "Γ", "conduction_bottom_at": "M", "least_direct_gap_eV": 1.34, "least_direct_gap_at": "Γ", "band_gap_with_spin_orbit_eV": null, "sizes_of_the_largest_moments_within_atomic_spheres_μB": {"Cr": 1.07}}, "structure": {"cell": {"a": 4.545, "c": 9.075}, "sites": [["Ga", "2a", 0, 0, 0], ["Cr", "2a", 0, 0, 0.3328], ["Sn", "2a", 0, 0, 0.6663], ["O", "4c", 0.1851, 0.1851, 0.1726], ["O", "4c", 0.1962, 0.1962, 0.4874], ["O", "4c", 0.2119, 0.2119, 0.8376]], "relaxed_in": "r²SCAN+U (U = 1 eV on Cr)", "starting_structure": "a calculated one from the Alexandria database"}, "ground_state": {"method": "r²SCAN+U", "program": "dft", "energy_above_hull_meV_per_atom": 123, "band_gap_eV": 0.0, "band_gap_with_spin_orbit_eV": 0.0, "magnetic_order": "ferromagnetic", "kind_of_order_is_decided_in_this_method": false}, "notes_on_the_results": {"notes": ["Both edges belong to the majority spin.", "The structure was relaxed as a metal's, since r²SCAN+U leaves it no gap.", "The remaining notes are on the crystal's structure and ground state.", "The magnetic order is undecided, since the lowest states are too close to rank with confidence.", "The crystal comes out as a metal with its U, which suits insulators: a U favours moments, and an order of charges or orbitals that would open a gap can be missed."]}, "run_times": {"this_property": ["HSE06 single point with band energies, 2 runs (18 atoms, 72 k-points, spin-polarised): 93 s (bands at 4 k-points) and 1.7 min (bands at 3 k-points) on 16 vCPUs (AMD EPYC)."]}}